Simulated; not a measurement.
{"material": "amorphous As₃₀Ge₁₁Te₄₃S₁₆", "nominal_atomic_percent": {"As": 30.0, "Ge": 11.0, "S": 16.0, "Te": 43.0}, "how_its_cells_were_made": "A learned potential (a NEP) cooled 6 melts of about 100 atoms (starting temperature 1200 K) at 0.7 K/ps, under 0.3 GPa, and another, PET-MAD, annealed them. VASP, in r²SCAN+rVV10 without spin, then relaxed each glass's atoms and volume at 0 K. The melts were cooled under a load, which was chosen to bring six trial glasses near their measured densities. So fast a quench leaves more disorder than a real glass has, and the composition may really crystallise or unmix.", "cell": "Number 5 of 6. One cell's values scatter about the glass's.", "atoms_in_the_cell": {"As": 30, "Ge": 11, "S": 16, "Te": 43}, "structure": {"method": "A learned potential's quench, last relaxed in r²SCAN+rVV10 by our DFT code.", "cubic_cell_side_angstrom": 14.655, "positions_angstrom": {"As": [[1.0, 9.38, 8.56], [9.42, 4.53, 8.04], [10.88, 1.5, 9.36], [6.01, 4.72, 4.06], [1.75, 11.74, 12.02], [13.98, 8.74, 2.7], [2.08, 4.67, 10.33], [8.24, 8.19, 7.55], [11.22, 6.21, 1.32], [3.17, 3.37, 1.0], [13.49, 7.64, 5.75], [11.27, 3.1, 11.21], [0.46, 6.09, 0.65], [14.45, 9.83, 6.4], [9.89, 13.46, 13.48], [7.62, 5.85, 7.02], [10.41, 11.95, 9.52], [7.6, 14.24, 9.94], [1.97, 5.82, 12.55], [1.71, 14.65, 0.31], [12.33, 0.45, 0.62], [12.82, 0.22, 6.27], [4.93, 7.63, 10.92], [5.22, 2.88, 10.97], [1.87, 4.04, 3.19], [11.4, 5.36, 13.66], [2.53, 10.28, 2.82], [8.46, 1.87, 9.96], [1.61, 14.07, 8.46], [10.53, 0.52, 2.38]], "Ge": [[1.4, 8.06, 11.71], [10.83, 12.06, 6.09], [1.98, 9.42, 5.15], [5.88, 12.43, 12.33], [5.33, 0.59, 9.86], [7.95, 12.53, 5.89], [9.5, 11.02, 13.07], [9.65, 3.71, 14.17], [5.67, 11.83, 3.43], [2.93, 6.3, 3.24], [5.55, 10.3, 6.69]], "S": [[7.32, 14.17, 12.22], [6.71, 11.95, 7.63], [10.09, 1.96, 12.81], [3.26, 9.15, 10.92], [11.8, 11.13, 7.89], [2.76, 7.27, 5.28], [0.57, 1.06, 9.38], [6.82, 13.58, 4.29], [5.98, 9.89, 4.53], [5.94, 8.43, 7.78], [9.19, 10.84, 5.15], [9.54, 13.82, 6.77], [1.86, 2.15, 14.28], [2.11, 7.56, 1.58], [2.99, 2.69, 11.02], [5.06, 6.09, 2.49]], "Te": [[14.45, 0.45, 2.19], [11.7, 7.15, 7.56], [0.75, 9.77, 13.59], [5.92, 2.46, 13.53], [3.24, 12.73, 3.43], [11.44, 10.38, 11.39], [12.16, 12.56, 14.59], [6.82, 2.64, 2.59], [14.14, 5.1, 2.9], [13.08, 7.97, 0.28], [4.48, 12.57, 14.53], [0.17, 11.69, 9.81], [13.76, 2.59, 11.88], [12.37, 12.99, 4.3], [7.88, 2.45, 7.46], [6.26, 10.84, 1.1], [0.13, 11.19, 2.29], [4.37, 6.43, 13.16], [9.07, 7.71, 10.02], [3.57, 3.26, 7.08], [11.78, 8.77, 4.05], [7.3, 4.83, 13.85], [4.15, 12.95, 10.44], [14.19, 7.61, 9.92], [4.44, 0.63, 7.37], [12.01, 4.5, 6.14], [4.19, 1.65, 2.68], [13.31, 3.7, 14.39], [8.62, 13.88, 1.1], [10.26, 10.04, 0.76], [3.13, 11.04, 6.92], [8.09, 5.17, 10.33], [13.66, 2.78, 7.94], [7.26, 10.23, 11.94], [4.03, 5.91, 9.15], [0.52, 13.99, 12.7], [12.66, 2.07, 4.44], [0.57, 13.78, 6.08], [1.08, 3.12, 5.96], [10.01, 3.16, 2.06], [11.74, 13.99, 10.57], [8.23, 6.06, 4.47], [8.98, 7.5, 0.81]]}}, "density": {"method": "The volume that VASP's r²SCAN+rVV10 gave after the learned potential's quench.", "known_error": "It was about 4% under the measured density in 32 chalcogenide glasses and films.", "g_per_cm3": 4.77}, "thermal_conductivity": {"method": "Calculated by the harmonic theory of Allen and Feldman, in r²SCAN+rVV10 without spin, by our plane-wave PAW DFT code. That relaxed the cell's atoms again at its volume, to 0.003 eV/Å, and found its force constants by perturbation theory, at 300 eV and Γ. They were interpolated to 4×4×4 wavevectors, with the long-ranged forces of the Born charges. A mode's diffusivity sums its couplings to the others by the heat flux, and we gave that sum's delta function a Gaussian's standard deviation of 0.37 meV, which is four spacings of the lower half of the modes. The modes have Bose–Einstein statistics, and the structure is frozen at every temperature. Anharmonicity, the long free paths of sound waves, any electrons' heat and a film's interfaces are left out.", "known_error": "It usually reads low, and it failed its check on changes. For about 35 chalcogenide glasses and films at room temperature, it gave a median of about 0.75 of the measured value, and 0.6 to 1.15 for eight in ten. Most bulk selenides read about 0.7, as did Ge₂Sb₂Te₅, the best-measured film, while one laboratory's films and two Te-rich glasses mostly read high. It followed the changes among bulk Ge–Ga–Se glasses, but among like tellurides it did worse than assuming none. Other temperatures are unchecked, and many such glasses soften or crystallise below 600 K.", "at_300_k_w_per_m_k": 0.144, "along_x_y_and_z_at_300_k_w_per_m_k": [0.146, 0.15, 0.137], "by_temperature_w_per_m_k": {"100 K": 0.133, "150 K": 0.14, "200 K": 0.142, "250 K": 0.143, "300 K": 0.144, "400 K": 0.145, "500 K": 0.145, "600 K": 0.145}}, "dielectric_response": {"method": "Perturbation theory in r²SCAN+rVV10 by our DFT code, on one shifted k-point, with the ions' part from the harmonic modes at Γ. One soft mode can dominate that part in a cell.", "known_error": "These weren't checked against measurements, and defect levels in a quenched cell's gap can inflate them. In 99 chalcogenide cells the electronic constant was a median 6% above that of a method in VASP, and the static one 9%. In this cell, the program warned that the k-points may be too few for this response.", "electronic_dielectric_constant": 12.6, "static_dielectric_constant": 21.9, "mean_born_charges_e": {"As": 1.12, "Ge": 2.44, "S": -1.86, "Te": -0.71}}, "run_times": ["r²SCAN+rVV10 relaxation, perturbation theory with a field and Allen–Feldman sums in our DFT code (100 atoms): 1,074 s on 16 vCPUs (AMD EPYC)."]}